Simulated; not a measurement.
{"formula": "FeCH3PO3·H2O", "space_group": "P2_1", "property": "infrared spectrum", "method": {"name": "r²SCAN+rVV10, from the harmonic vibrations at Γ and the Born charges, with those charges from Berry phases, and with the electronic permittivity in HSE06", "program": "dft", "known_error": "In our tests of r²SCAN on 200 measured infrared and Raman lines of 41 crystals, half of the frequencies were within 1.6% and nine in ten within 7%, soft ones worst, but no intensity was compared with a measurement; none of those tests was on a magnet."}, "notes": ["In our tests HSE06's electronic permittivity was 5% below the measured one in MnO, and 7 to 25% below PBEsol+U's in four oxides.", "By symmetry, the optical modes are 35A + 34B, seen in both Raman and infrared spectra.", "Only a few kinds of bond are examined in naming a mode's motion, so it may also stretch others.", "The magnetic order has less symmetry than the atoms, and the modes are averaged over its domains, so any splitting that it causes is left out.", "The lines are at their harmonic, transverse frequencies. Stability away from Γ wasn't calculated. Intensities are areas, averaged over directions and for a mole of the formula as it's written. A relative one has the largest as 100. Brackets give the direction of the field that is absorbed. Only the main shares of the kinetic energy are given.", "Harmonic stretches of bonds to H lie several per cent above the real ones.", "The remaining notes are on the crystal's structure and ground state.", "Without a U, the gap in r²SCAN+rVV10 of a compound with moments on an open d shell can be several times too narrow.", "r²SCAN+rVV10 can choose the wrong magnetic order, or give one to a crystal that really has none."], "caution": "Some of these results are doubtful; see the notes after them.", "structure": {"cell": {"a": 5.662, "b": 4.751, "c": 8.596, "beta": 90.47}, "sites": [["Fe", "2a", 0.2458, 0, 0.4737], ["H", "2a", 0.0804, 0.4263, 0.9465], ["H", "2a", 0.0866, 0.3939, 0.2861], ["H", "2a", 0.2536, 0.1203, 0.9115], ["H", "2a", 0.3571, 0.4511, 0.2976], ["H", "2a", 0.3925, 0.444, 0.9623], ["C", "2a", 0.2458, 0.3485, 0.8986], ["P", "2a", 0.2614, 0.4364, 0.697], ["O", "2a", 0.0533, 0.287, 0.6106], ["O", "2a", 0.2401, 0.3025, 0.2835], ["O", "2a", 0.2543, 0.7526, 0.6782], ["O", "2a", 0.4868, 0.2978, 0.6288]], "relaxed_in": "r²SCAN+rVV10", "starting_structure": "a calculated one from the Materials Project"}, "values": {"infrared_active_lines": 69, "strongest_line_cm-1": 1095, "its_intensity_km_per_mol": 841, "total_intensity_km_per_mol": 5238, "highest_polar_longitudinal_frequency_cm-1": 3665, "lines": [{"frequency_cm-1": 88, "symmetry": "B (⊥ b)", "relative_intensity": 0, "raman_active": true, "kinetic_energy": "O 41%, C 38%, H 19%", "motion": "turns CH₃PO₃ groups"}, {"frequency_cm-1": 96, "symmetry": "A (∥ b)", "relative_intensity": 0, "raman_active": true, "kinetic_energy": "O 47%, P 24%, Fe 17%", "motion": "shifts CH₃PO₃ groups"}, {"frequency_cm-1": 112, "symmetry": "A (∥ b)", "relative_intensity": 0, "raman_active": true, "kinetic_energy": "O 33%, C 31%, H 18%", "motion": "turns CH₃PO₃ groups"}, {"frequency_cm-1": 125, "symmetry": "B (⊥ b)", "relative_intensity": 0, "raman_active": true, "kinetic_energy": "C 29%, O 26%, P 23%", "motion": "shifts CH₃PO₃ groups"}, {"frequency_cm-1": 126, "symmetry": "A (∥ b)", "relative_intensity": 1, "raman_active": true, "kinetic_energy": "O 41%, C 30%, H 21%", "motion": "turns CH₃PO₃ groups"}, {"frequency_cm-1": 136, "symmetry": "B (⊥ b)", "relative_intensity": 0, "raman_active": true, "kinetic_energy": "O 52%, Fe 36%"}, {"frequency_cm-1": 143, "symmetry": "A (∥ b)", "relative_intensity": 0, "raman_active": true, "kinetic_energy": "O 38%, Fe 37%"}, {"frequency_cm-1": 159, "symmetry": "A (∥ b)", "relative_intensity": 0, "raman_active": true, "kinetic_energy": "O 46%, Fe 20%, H 18%"}, {"frequency_cm-1": 172, "symmetry": "A (∥ b)", "relative_intensity": 3, "raman_active": true, "kinetic_energy": "O 55%, Fe 27%"}, {"frequency_cm-1": 181, "symmetry": "B (⊥ b)", "relative_intensity": 7, "raman_active": true, "kinetic_energy": "O 62%, H 24%"}, {"frequency_cm-1": 185, "symmetry": "B (⊥ b)", "relative_intensity": 3, "raman_active": true, "kinetic_energy": "Fe 41%, O 33%"}, {"frequency_cm-1": 191, "symmetry": "B (⊥ b)", "relative_intensity": 2, "raman_active": true, "kinetic_energy": "O 42%, Fe 31%"}, {"frequency_cm-1": 205, "symmetry": "A (∥ b)", "relative_intensity": 0, "raman_active": true, "kinetic_energy": "O 46%, H 29%"}, {"frequency_cm-1": 216, "symmetry": "B (⊥ b)", "relative_intensity": 7, "raman_active": true, "kinetic_energy": "O 60%, H 23%"}, {"frequency_cm-1": 222, "symmetry": "A (∥ b)", "relative_intensity": 5, "raman_active": true, "kinetic_energy": "O 50%, Fe 19%"}, {"frequency_cm-1": 225, "symmetry": "A (∥ b)", "relative_intensity": 6, "raman_active": true, "kinetic_energy": "H 35%, O 28%, Fe 26%"}, {"frequency_cm-1": 241, "symmetry": "B (⊥ b)", "relative_intensity": 3, "raman_active": true, "kinetic_energy": "O 75%"}, {"frequency_cm-1": 245, "symmetry": "A (∥ b)", "relative_intensity": 2, "raman_active": true, "kinetic_energy": "H 50%, Fe 23%"}, {"frequency_cm-1": 259, "symmetry": "A (∥ b)", "relative_intensity": 0, "raman_active": true, "kinetic_energy": "O 57%, H 19%"}, {"frequency_cm-1": 262, "symmetry": "B (⊥ b)", "relative_intensity": 0, "raman_active": true, "kinetic_energy": "H 95%", "motion": "bends CH₃PO₃ groups"}, {"frequency_cm-1": 290, "symmetry": "B (⊥ b)", "relative_intensity": 6, "raman_active": true, "kinetic_energy": "O 73%", "motion": "stretches Fe–O"}, {"frequency_cm-1": 293, "symmetry": "A (∥ b)", "relative_intensity": 0, "raman_active": true, "kinetic_energy": "O 71%, Fe 20%", "motion": "shifts H₂O groups"}, {"frequency_cm-1": 303, "symmetry": "B (⊥ b)", "relative_intensity": 6, "raman_active": true, "kinetic_energy": "Fe 47%, O 26%"}, {"frequency_cm-1": 324, "symmetry": "A (∥ b)", "relative_intensity": 0, "raman_active": true, "kinetic_energy": "O 54%, H 33%"}, {"frequency_cm-1": 340, "symmetry": "B (⊥ b)", "relative_intensity": 7, "raman_active": true, "kinetic_energy": "O 38%, H 37%"}, {"frequency_cm-1": 361, "symmetry": "A (∥ b)", "relative_intensity": 6, "raman_active": true, "kinetic_energy": "O 58%, H 30%", "motion": "stretches Fe–O"}, {"frequency_cm-1": 366, "symmetry": "B (⊥ b)", "relative_intensity": 0, "raman_active": true, "kinetic_energy": "O 62%, H 20%", "motion": "bends CH₃PO₃ groups"}, {"frequency_cm-1": 384, "symmetry": "A (∥ b)", "relative_intensity": 0, "raman_active": true, "kinetic_energy": "O 60%, Fe 16%", "motion": "bends CH₃PO₃ groups"}, {"frequency_cm-1": 394, "symmetry": "B (⊥ b)", "relative_intensity": 11, "raman_active": true, "kinetic_energy": "O 60%, Fe 16%", "motion": "stretches Fe–O"}, {"frequency_cm-1": 473, "symmetry": "A (∥ b)", "relative_intensity": 0, "raman_active": true, "kinetic_energy": "O 75%", "motion": "bends CH₃PO₃ groups"}, {"frequency_cm-1": 478, "symmetry": "B (⊥ b)", "relative_intensity": 7, "raman_active": true, "kinetic_energy": "O 76%", "motion": "bends CH₃PO₃ groups"}, {"frequency_cm-1": 503, "symmetry": "B (⊥ b)", "relative_intensity": 23, "raman_active": true, "kinetic_energy": "O 65%, C 17%", "motion": "bends CH₃PO₃ groups"}, {"frequency_cm-1": 507, "symmetry": "A (∥ b)", "relative_intensity": 2, "raman_active": true, "kinetic_energy": "O 63%, C 17%", "motion": "bends CH₃PO₃ groups"}, {"frequency_cm-1": 548, "symmetry": "A (∥ b)", "relative_intensity": 20, "raman_active": true, "kinetic_energy": "O 76%, P 16%", "motion": "bends CH₃PO₃ groups"}, {"frequency_cm-1": 574, "symmetry": "B (⊥ b)", "relative_intensity": 1, "raman_active": true, "kinetic_energy": "O 78%", "motion": "bends CH₃PO₃ groups"}, {"frequency_cm-1": 705, "symmetry": "B (⊥ b)", "relative_intensity": 30, "raman_active": true, "kinetic_energy": "H 93%", "motion": "turns H₂O groups"}, {"frequency_cm-1": 718, "symmetry": "A (∥ b)", "relative_intensity": 0, "raman_active": true, "kinetic_energy": "H 79%", "motion": "turns H₂O groups"}, {"frequency_cm-1": 762, "symmetry": "B (⊥ b)", "relative_intensity": 8, "raman_active": true, "kinetic_energy": "H 88%", "motion": "turns H₂O groups"}, {"frequency_cm-1": 768, "symmetry": "B (⊥ b)", "relative_intensity": 7, "raman_active": true, "kinetic_energy": "C 34%, P 26%, H 24%", "motion": "stretches C–P"}, {"frequency_cm-1": 769, "symmetry": "A (∥ b)", "relative_intensity": 0, "raman_active": true, "kinetic_energy": "H 82%", "motion": "turns H₂O groups"}, {"frequency_cm-1": 783, "symmetry": "A (∥ b)", "relative_intensity": 0, "raman_active": true, "kinetic_energy": "H 37%, O 26%, C 21%"}, {"frequency_cm-1": 868, "symmetry": "A (∥ b)", "relative_intensity": 0, "raman_active": true, "kinetic_energy": "H 63%, C 22%", "motion": "bends CH₃PO₃ groups"}, {"frequency_cm-1": 878, "symmetry": "B (⊥ b)", "relative_intensity": 2, "raman_active": true, "kinetic_energy": "H 63%, C 20%, O 17%", "motion": "bends CH₃PO₃ groups"}, {"frequency_cm-1": 887, "symmetry": "A (∥ b)", "relative_intensity": 3, "raman_active": true, "kinetic_energy": "H 67%, C 23%", "motion": "bends CH₃PO₃ groups"}, {"frequency_cm-1": 898, "symmetry": "B (⊥ b)", "relative_intensity": 0, "raman_active": true, "kinetic_energy": "H 66%, C 22%", "motion": "bends CH₃PO₃ groups"}, {"frequency_cm-1": 953, "symmetry": "B (⊥ b)", "relative_intensity": 75, "raman_active": true, "kinetic_energy": "O 54%, P 36%", "motion": "stretches P–O"}, {"frequency_cm-1": 965, "symmetry": "B (⊥ b)", "relative_intensity": 74, "raman_active": true, "kinetic_energy": "O 65%, P 29%", "motion": "stretches P–O"}, {"frequency_cm-1": 976, "symmetry": "A (∥ b)", "relative_intensity": 0, "raman_active": true, "kinetic_energy": "O 48%, P 43%", "motion": "stretches P–O antisymmetrically"}, {"frequency_cm-1": 994, "symmetry": "A (∥ b)", "relative_intensity": 5, "raman_active": true, "kinetic_energy": "O 64%, P 28%", "motion": "stretches P–O"}, {"frequency_cm-1": 1095, "symmetry": "A (∥ b)", "relative_intensity": 100, "raman_active": true, "kinetic_energy": "O 59%, P 39%", "motion": "stretches P–O antisymmetrically"}, {"frequency_cm-1": 1108, "symmetry": "B (⊥ b)", "relative_intensity": 2, "raman_active": true, "kinetic_energy": "O 57%, P 40%", "motion": "stretches P–O antisymmetrically"}, {"frequency_cm-1": 1287, "symmetry": "A (∥ b)", "relative_intensity": 0, "raman_active": true, "kinetic_energy": "H 76%, C 23%", "motion": "bends CH₃PO₃ groups"}, {"frequency_cm-1": 1311, "symmetry": "B (⊥ b)", "relative_intensity": 8, "raman_active": true, "kinetic_energy": "H 77%, C 22%", "motion": "bends CH₃PO₃ groups"}, {"frequency_cm-1": 1428, "symmetry": "A (∥ b)", "relative_intensity": 0, "raman_active": true, "kinetic_energy": "H 96%", "motion": "bends CH₃PO₃ groups"}, {"frequency_cm-1": 1439, "symmetry": "A (∥ b)", "relative_intensity": 0, "raman_active": true, "kinetic_energy": "H 96%", "motion": "bends CH₃PO₃ groups"}, {"frequency_cm-1": 1450, "symmetry": "B (⊥ b)", "relative_intensity": 0, "raman_active": true, "kinetic_energy": "H 96%", "motion": "bends CH₃PO₃ groups"}, {"frequency_cm-1": 1457, "symmetry": "B (⊥ b)", "relative_intensity": 0, "raman_active": true, "kinetic_energy": "H 96%", "motion": "bends CH₃PO₃ groups"}, {"frequency_cm-1": 1579, "symmetry": "A (∥ b)", "relative_intensity": 24, "raman_active": true, "kinetic_energy": "H 92%", "motion": "bends H₂O groups"}, {"frequency_cm-1": 1585, "symmetry": "B (⊥ b)", "relative_intensity": 0, "raman_active": true, "kinetic_energy": "H 91%", "motion": "bends H₂O groups"}, {"frequency_cm-1": 3035, "symmetry": "A (∥ b)", "relative_intensity": 0, "raman_active": true, "kinetic_energy": "H 97%", "motion": "stretches C–H symmetrically"}, {"frequency_cm-1": 3036, "symmetry": "B (⊥ b)", "relative_intensity": 0, "raman_active": true, "kinetic_energy": "H 97%", "motion": "stretches C–H symmetrically"}, {"frequency_cm-1": 3127, "symmetry": "A (∥ b)", "relative_intensity": 0, "raman_active": true, "kinetic_energy": "H 91%", "motion": "stretches C–H antisymmetrically"}, {"frequency_cm-1": 3128, "symmetry": "B (⊥ b)", "relative_intensity": 0, "raman_active": true, "kinetic_energy": "H 91%", "motion": "stretches C–H antisymmetrically"}, {"frequency_cm-1": 3133, "symmetry": "A (∥ b)", "relative_intensity": 0, "raman_active": true, "kinetic_energy": "H 91%", "motion": "stretches C–H antisymmetrically"}, {"frequency_cm-1": 3133, "symmetry": "B (⊥ b)", "relative_intensity": 0, "raman_active": true, "kinetic_energy": "H 91%", "motion": "stretches C–H antisymmetrically"}, {"frequency_cm-1": 3564, "symmetry": "A (∥ b)", "relative_intensity": 48, "raman_active": true, "kinetic_energy": "H 96%", "motion": "stretches O–H"}, {"frequency_cm-1": 3566, "symmetry": "B (⊥ b)", "relative_intensity": 14, "raman_active": true, "kinetic_energy": "H 96%", "motion": "stretches O–H"}, {"frequency_cm-1": 3647, "symmetry": "A (∥ b)", "relative_intensity": 0, "raman_active": true, "kinetic_energy": "H 93%", "motion": "stretches O–H antisymmetrically"}, {"frequency_cm-1": 3647, "symmetry": "B (⊥ b)", "relative_intensity": 84, "raman_active": true, "kinetic_energy": "H 93%", "motion": "stretches O–H antisymmetrically"}]}, "ground_state": {"method": "r²SCAN+rVV10", "program": "dft", "energy_above_hull_meV_per_atom": 44, "magnetic_order": "antiferromagnetic"}, "notes_on_the_results": {"notes": ["The second strongest line, at 3647 cm⁻¹, is 84% as strong as the strongest, so a small error could make them change places.", "The Born charges, as means over directions and each element's atoms, are 2.18 for Fe, 0.24 for H, −0.44 for C, 3.14 for P and −1.53 for O. A line's dipole needn't follow from the mean Born charges, since their principal values run from 1.73 to 2.62 for Fe, from −0.12 to 0.87 for H and from −2.67 to −0.75 for O.", "The remaining notes are on the crystal's structure and ground state.", "The crystal's relaxation began in space group Pc with 24 atoms in the primitive cell, and didn't keep that symmetry."]}, "run_times": {"this_property": ["r²SCAN+rVV10 finite-difference Γ-point phonons with their ground state (24 atoms, 96 k-points, spin-polarised): 1.9 h on 16 vCPUs (Intel Xeon).", "r²SCAN+rVV10 single point with Berry-phase polarisation, 145 runs (24 atoms, 280 k-points, spin-polarised): 39 s to 2.1 min each on 16 vCPUs, summing to 2.9 h.", "HSE06 single point (24 atoms, 36 k-points, spin-polarised): 2.6 min on 16 vCPUs (Intel Xeon).", "HSE06 DFPT permittivity and Born charges with their ground state (24 atoms, 36 k-points, further k-points of its own for the field's response, spin-polarised): 9.3 min on 32 vCPUs (Intel Xeon).", "Together these used 83 vCPU-hours."]}}